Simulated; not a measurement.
{"material": "AlN with Li on 2.08% of the cation sites and Hf on 4.17% of the cation sites, stress-free", "wanted": "its permittivity, stiffness and piezoelectric constants", "series": ["AlN with 1 Li on cation sites and 2 X on cation sites, in a cell of 48 formula units, stress-free: the element X changes", "AlN with n Li on cation sites and 2n Hf on cation sites, in a cell of 48 formula units, stress-free: the number n changes"], "method": "Plane-wave PAW DFT in our DFT code, at 0 K, in a neutral periodic cell of 48 formula units, Al45Hf2LiN48, with a smooth cutoff centred at 570 eV (510 in HSE06). Structures were searched with the learned potential PET-MAD, and relaxed on the forces of r²SCAN+rVV10. The cations are in one fixed quasi-random arrangement. The cell's a and c are relaxed, and it keeps its hexagonal shape. Values in r²SCAN, PBEsol, LDA and HSE06 are each relaxed again in that functional, on its own lattice. Gaps are between the last filled and the first empty level on four k-points that include Γ, after a search for lower electronic states. Optical permittivities and Born charges are by perturbation theory, on k-points that our DFT code refines. The ions' harmonic response, the stiffness and the Berry phases are by finite differences on the k-point (¼, ¼, ¼), and in HSE06 on those four points.", "definitions": "Permittivities are relative and at fixed strain, stiffnesses are at fixed field, and piezoelectric constants are the proper ones. All are those of one domain, with no part from moving walls, hopping defects or a change of phase. Axis 3 is c, from a cation to the anion that it bonds along c, and the tensors are averaged about it. d33f = e33/C33 and e31f = e31 − e33·C13/C33 are a clamped film's, kt² = e33²/(e33² + ε₀·ε33·C33), and the sound speed is the longitudinal one at open circuit. The effective polar frequency is that at which one vibration with all the Born charges' strength would give the ions' part of the permittivity. The shifts are means along axis 3, for a field or a strain along it, and linearity is tested only there. Coordinations are Hoppe's effective ones.", "known_errors": ["Mean errors of r²SCAN+rVV10 against measurements at room temperature, with marks that were set beforehand: undoped wurtzites' stiffness, 5% on 15 values (mark 10%); undoped wurtzites' piezoelectric constants, 17% on 6 values (mark 20%); undoped wurtzites' static permittivity, 8% on 5 values (mark 15%); AlScN's stiffness, 5% on 14 values (mark 10%) and 8% on 6 changes with doping (mark 50%); AlScN's piezoelectric constants e, 10% on 11 values (mark 20%) and 22% on 2 changes with doping (mark 50%); AlScN's piezoelectric constants d, 13% on 7 values (mark 30%); d33 in wurtzite alloys other than AlScN, 57% on 4 values (mark 30%), which misses; their gain in d33, 37% on 6 changes with doping (mark 50%); AlN alloys' coupling, 36% on 7 values (mark 30%) and 65% on 2 changes with doping (mark 50%), which misses; AlN alloys' sound speed, 6% on 5 values (mark 7%) and 20% on 3 changes with doping (mark 50%); AlN alloys' static permittivity, 19% on 8 values (mark 20%); wurtzites' optical permittivity, 12% on 11 values (mark 10%) and 37% on 5 changes with doping (mark 50%), which misses.", "For AlN and its alloys alone, the sizes were off by these amounts: static permittivity −35 to +15% (9 values); constants e −13 to +24% (14 values); constants d −22 to +28% (9 values); coupling −4 to +94% (7 values); stiffness −16 to +14% (19 values); optical permittivity −6 to −3% (3 values).", "Most alloys' measured values are films' or resonators', and laboratories differ by up to about half, so that error may not all be the method's. Strained films, GaN's piezoelectric constants and hosts other than AlN, GaN and ZnO weren't checked against measurements.", "Against denser k-meshes, in three alloys, the semilocal permittivities, stiffnesses and e33 moved by 0.2% at most, and the shears' e by under 2%.", "In 8 polar cells VASP, along our DFT code's patterns of shifts, differed on average by 12.6% in the ions' part of ε33, 1.2% in e33 and 0.3% in C33.", "In 12 nitride alloys, the standard deviation between two or three quasi-random arrangements was 0 to 8% in e33, 1 to 12% in d33f and 0 to 5% in ε33."], "phases": {"wurtzite": {"static_permittivity_33": {"r²SCAN+rVV10": 9.84, "r²SCAN": 9.85, "PBEsol": 10.54, "LDA": 10.28, "HSE06": 9.86}, "static_permittivity_11": {"r²SCAN+rVV10": 8.06, "r²SCAN": 8.08, "PBEsol": 8.58, "LDA": 8.39, "HSE06": 8.03}, "optical_permittivity_33": {"r²SCAN+rVV10": 4.55, "r²SCAN": 4.54, "PBEsol": 4.97, "LDA": 4.88, "HSE06": 4.45}, "optical_permittivity_11": {"r²SCAN+rVV10": 4.34, "r²SCAN": 4.32, "PBEsol": 4.71, "LDA": 4.62, "HSE06": 4.25}, "e33_C_per_m2": {"r²SCAN+rVV10": 1.72, "r²SCAN": 1.66, "PBEsol": 1.8, "LDA": 1.88, "HSE06": 1.75}, "e31_C_per_m2": {"r²SCAN+rVV10": -0.63, "r²SCAN": -0.61, "PBEsol": -0.67, "LDA": -0.7, "HSE06": -0.63}, "e15_C_per_m2": {"r²SCAN+rVV10": -0.31, "r²SCAN": -0.29, "PBEsol": -0.33, "LDA": -0.35, "HSE06": -0.31}, "d33_pm_per_V": {"r²SCAN+rVV10": 6.8, "r²SCAN": 6.6, "PBEsol": 8.1, "LDA": 8.1, "HSE06": 7.1}, "d31_pm_per_V": {"r²SCAN+rVV10": -2.7, "r²SCAN": -2.6, "PBEsol": -3.2, "LDA": -3.2, "HSE06": -2.8}, "d15_pm_per_V": {"r²SCAN+rVV10": -2.7, "r²SCAN": -2.5, "PBEsol": -3.2, "LDA": -3.2, "HSE06": -2.7}, "d33f_pm_per_V": {"r²SCAN+rVV10": 5.05, "r²SCAN": 4.89, "PBEsol": 5.79, "LDA": 5.77, "HSE06": 5.22}, "e31f_C_per_m2": {"r²SCAN+rVV10": -1.2, "r²SCAN": -1.15, "PBEsol": -1.32, "LDA": -1.38, "HSE06": -1.23}, "thickness_coupling_kt2_percent": {"r²SCAN+rVV10": 9.1, "r²SCAN": 8.5, "PBEsol": 10.1, "LDA": 10.6, "HSE06": 9.5}, "C33_GPa": {"r²SCAN+rVV10": 340, "r²SCAN": 340, "PBEsol": 311, "LDA": 325, "HSE06": 335}, "C11_GPa": {"r²SCAN+rVV10": 382, "r²SCAN": 380, "PBEsol": 354, "LDA": 371, "HSE06": 380}, "C12_GPa": {"r²SCAN+rVV10": 139, "r²SCAN": 136, "PBEsol": 135, "LDA": 142, "HSE06": 139}, "C13_GPa": {"r²SCAN+rVV10": 113, "r²SCAN": 110, "PBEsol": 112, "LDA": 118, "HSE06": 114}, "C44_GPa": {"r²SCAN+rVV10": 116, "r²SCAN": 116, "PBEsol": 105, "LDA": 110, "HSE06": 116}, "sound_speed_along_c_km_per_s": {"r²SCAN+rVV10": 10.07, "r²SCAN": 10.06, "PBEsol": 9.73, "LDA": 9.85, "HSE06": 10.03}, "gap_eV": {"r²SCAN+rVV10": 3.78, "r²SCAN": 3.8, "PBEsol": 3.19, "LDA": 3.26, "HSE06": 4.63}, "lattice_constants_A": {"r²SCAN+rVV10": [3.129, 4.982], "r²SCAN": [3.133, 4.989], "PBEsol": [3.138, 4.989], "LDA": [3.113, 4.949], "HSE06": [3.131, 4.977]}, "what_explains_them_in_r²SCAN+rVV10": {"c_over_a": 1.592, "mean_u": 0.3833, "least_and_most_buckling_of_a_column_A": [0.48, 0.61], "volume_per_cation_site_A3": 21.12, "density_g_per_cm3": 3.686, "by_element": {"Al": {"coordination": 4.0, "bond_A": 1.891, "bader_charge_e": 2.5, "born_charge_11_33_e": [2.55, 2.71], "shift_against_N_pm_per_MV_per_cm": 0.22, "shift_against_N_pm_per_percent_of_strain": 0.95}, "Hf": {"coordination": 4.0, "bond_A": 2.028, "bader_charge_e": 2.33, "born_charge_11_33_e": [3.42, 3.93], "shift_against_N_pm_per_MV_per_cm": 0.34, "shift_against_N_pm_per_percent_of_strain": 2.57}, "Li": {"coordination": 4.0, "bond_A": 2.031, "bader_charge_e": 0.87, "born_charge_11_33_e": [0.9, 0.97], "shift_against_N_pm_per_MV_per_cm": 0.2, "shift_against_N_pm_per_percent_of_strain": 0.78}, "N": {"coordination": 4.0, "bond_A": 1.898, "bader_charge_e": -2.46, "born_charge_11_33_e": [-2.55, -2.72]}}, "effective_polar_frequency_11_33_per_cm": [662, 592], "ions'_part_of_the_permittivity_33": {"linear": 5.28, "between fields of ±1 MV/cm": 5.28}, "with_the_ions_clamped": {"e33_C_per_m2": -0.44, "C33_GPa": 454}, "ions'_part_of_e33_C_per_m2": {"linear": 2.16, "between strains of ±0.5%": 2.16}}}}, "changes": {"from": "AlN, stress-free", "the wurtzite phase's static permittivity along c": {"r²SCAN+rVV10": 0.69, "r²SCAN": 0.68, "PBEsol": 0.75, "LDA": 0.75, "HSE06": 0.71, "methods_agree_on_the_sign": "yes"}, "the wurtzite phase's e33, in C/m²": {"r²SCAN+rVV10": 0.21, "r²SCAN": 0.2, "PBEsol": 0.21, "LDA": 0.24, "HSE06": 0.22, "methods_agree_on_the_sign": "yes"}, "the wurtzite phase's d33 with its plane clamped, in pm/V": {"r²SCAN+rVV10": 1.13, "r²SCAN": 1.08, "PBEsol": 1.31, "LDA": 1.34, "HSE06": 1.2, "methods_agree_on_the_sign": "yes"}, "the wurtzite phase's thickness coupling kt², in %": {"r²SCAN+rVV10": 2.3, "r²SCAN": 2.1, "PBEsol": 2.5, "LDA": 2.7, "HSE06": 2.4, "methods_agree_on_the_sign": "yes"}, "the wurtzite phase's C33, in GPa": {"r²SCAN+rVV10": -44, "r²SCAN": -44, "PBEsol": -43, "LDA": -46, "HSE06": -46, "methods_agree_on_the_sign": "yes"}}, "r²SCAN+rVV10_structure_of_the_wurtzite_phase": {"cell_A": [[9.388, 0.0, 0.0], [0.0, 10.84, 0.0], [0.0, 0.0, 9.963]], "fractional_positions": {"Al": "0.9982 0.0005 0.0017; 0.1650 0.2510 0.0010; 0.0004 0.1667 0.2503; 0.1646 0.4184 0.2496; 0.9949 0.9999 0.5003; 0.1633 0.2557 0.5009; 0.9999 0.1669 0.7509; 0.1618 0.4184 0.7517; 0.9991 0.5010 0.0010; 0.1655 0.7477 0.0022; 0.9955 0.6671 0.2487; 0.1611 0.9124 0.2437; 0.9976 0.5004 0.4992; 0.1620 0.7449 0.4994; 0.9990 0.6671 0.7504; 0.1622 0.9150 0.7555; 0.3338 0.9982 0.0052; 0.5014 0.2486 0.0056; 0.3312 0.1708 0.2454; 0.5031 0.4187 0.2511; 0.5035 0.2506 0.4948; 0.3302 0.1639 0.7560; 0.3308 0.5020 0.0052; 0.5010 0.7483 0.0036; 0.3357 0.6693 0.2488; 0.5050 0.9114 0.2440; 0.3293 0.5037 0.4939; 0.5056 0.7441 0.4984; 0.3299 0.6723 0.7508; 0.5028 0.9143 0.7547; 0.6681 0.9996 0.0010; 0.8338 0.2507 0.0017; 0.6685 0.1659 0.2492; 0.8321 0.4163 0.2487; 0.6724 0.9985 0.4998; 0.8339 0.2499 0.4996; 0.6703 0.1613 0.7513; 0.8383 0.4163 0.7517; 0.6703 0.5030 0.0084; 0.8334 0.7502 0.0039; 0.8340 0.9141 0.2483; 0.6730 0.5044 0.4923; 0.8319 0.7492 0.4975; 0.6710 0.6714 0.7470; 0.8353 0.9161 0.7509", "Hf": "0.3325 0.9988 0.4920; 0.5001 0.4172 0.7430", "Li": "0.6678 0.6676 0.2497", "N": "0.0002 0.0028 0.1911; 0.1650 0.2520 0.1909; 0.0017 0.1665 0.4428; 0.1643 0.4187 0.4406; 0.0011 0.0015 0.6915; 0.1681 0.2509 0.6927; 0.0002 0.1671 0.9409; 0.1670 0.4170 0.9416; 0.9995 0.4993 0.1907; 0.1658 0.7468 0.1913; 0.9983 0.6643 0.4412; 0.1534 0.9097 0.4362; 0.9999 0.5002 0.6905; 0.1644 0.7524 0.6907; 0.0003 0.6658 0.9396; 0.1664 0.9164 0.9455; 0.3318 0.0013 0.2003; 0.4998 0.2491 0.1948; 0.3316 0.1793 0.4370; 0.5004 0.4185 0.4495; 0.3315 0.9977 0.6984; 0.4994 0.2358 0.6869; 0.3334 0.1663 0.9456; 0.4986 0.4165 0.9472; 0.3329 0.4994 0.1951; 0.4887 0.7543 0.1863; 0.3324 0.6694 0.4413; 0.5120 0.9112 0.4375; 0.3206 0.5074 0.6859; 0.4982 0.7506 0.6923; 0.3323 0.6656 0.9399; 0.5003 0.9178 0.9432; 0.6678 0.0010 0.1905; 0.8353 0.2478 0.1919; 0.6676 0.1653 0.4411; 0.8352 0.4139 0.4407; 0.6676 0.9974 0.6910; 0.8330 0.2494 0.6914; 0.6665 0.1673 0.9416; 0.8340 0.4163 0.9409; 0.6673 0.4877 0.1911; 0.8449 0.7565 0.1872; 0.6692 0.6668 0.4546; 0.8343 0.9172 0.4407; 0.6796 0.5040 0.6880; 0.8375 0.7531 0.6911; 0.6672 0.6665 0.9386; 0.8335 0.9182 0.9399"}}, "run_times": ["one phase's search with PET-MAD, and its r²SCAN+rVV10 relaxations in our DFT code, 2 runs (96 atoms): 114 to 512 s each on 8 vCPUs (Intel Xeon).", "r²SCAN+rVV10 relaxations and responses to fields and strains, for 1 phase, in our DFT code (96 atoms): 743 s on 16 vCPUs (AMD EPYC).", "the phases relaxed again in r²SCAN, in our DFT code, with steps from PET-MAD (96 atoms): 38 s on 8 vCPUs (AMD EPYC).", "r²SCAN relaxations and responses to fields and strains, for 1 phase, in our DFT code (96 atoms): 578 s on 16 vCPUs (Intel Xeon).", "the phases relaxed again in PBEsol, in our DFT code, with steps from PET-MAD (96 atoms): 97 s on 8 vCPUs (Intel Xeon).", "PBEsol relaxations and responses to fields and strains, for 1 phase, in our DFT code (96 atoms): 439 s on 16 vCPUs (Intel Xeon).", "the phases relaxed again in LDA, in our DFT code, with steps from PET-MAD (96 atoms): 45 s on 8 vCPUs (Intel Xeon).", "LDA relaxations and responses to fields and strains, for 1 phase, in our DFT code (96 atoms): 250 s on 16 vCPUs (AMD EPYC).", "HSE06 relaxations and responses to fields and strains, for 1 phase, in our DFT code (96 atoms): 6,146 s on 16 vCPUs (Intel Xeon)."]}